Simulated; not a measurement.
{"formula": "V3GaCN", "space_group": "P-3m1", "property": "magnetic ground state among collinear orders", "method": {"name": "r²SCAN", "program": "dft", "known_error": "On metals of V to Ni other than oxides and halides in our tests, it told rightly whether a magnet has a net moment or is an antiferromagnet in 82 of 96, made strong magnets' net moments 14% too large on average, and gave moments to 13 of 22 that have no magnetic order. Its competing phases and elements may have used any of our builds. Put on one zero, their energies agreed within 0.13 meV per atom in nine of ten, but about one magnetic run in fifty ended in another state."}, "notes": ["The moments are spins alone, and a site's is that within a sphere whose radius is about 0.4 of its atom's shortest bond.", "A label such as V1 counts that element's sites, in the structure's order.", "Plain r²SCAN's moments in the antiferromagnetic metals that we tested were about right where the measured ones are large, but 1 to 2 μB too high where those are about 2 μB or less. Plain r²SCAN also gives moments, small or large, to many metals that have no magnetic order."], "caution": "Some of these results are doubtful; see the notes after them.", "structure": {"cell": {"a": 2.918, "c": 17.696}, "sites": [["V", "1a", 0, 0, 0], ["V", "1b", 0, 0, 0.5], ["V", "2d", "1/3", "2/3", 0.1308], ["V", "2d", "1/3", "2/3", 0.3706], ["Ga", "2c", 0, 0, 0.2511], ["C", "2d", "1/3", "2/3", 0.5697], ["N", "2d", "1/3", "2/3", 0.9316]], "relaxed_in": "r²SCAN", "starting_structure": "a calculated one from the Open Quantum Materials Database"}, "values": {"magnetic_order": "antiferromagnetic", "kind_of_order_is_decided_in_this_method": true, "net_moment_μB_per_formula_unit": 0.0, "site_moments_μB": {"V1": [1.14, -1.14], "V2": [0.06, -0.06], "V3": [1.02, -1.02], "V4": [0.25, -0.25]}, "list_of_orders": [{"order": "the ground state's order (spins opposed in 1/3 of the V1–V3 pairs at 2.85 Å, all at 4.07 Å and 2/3 of the V3–V3 pairs at 13.17 Å)", "energy_meV_per_magnetic_atom": -38}, {"order": "spins opposed in 2/3 of the V1–V3 pairs at 2.85 Å, none at 4.07 Å and 2/3 of the V3–V3 pairs at 13.17 Å", "energy_meV_per_magnetic_atom": -22}, {"order": "spins opposed in 2/3 of the V1–V3 pairs at 2.85 Å, none at 4.07 Å and 1/3 of the V3–V3 pairs at 13.17 Å", "energy_meV_per_magnetic_atom": -22}, {"order": "spins opposed in all of the V1–V3 pairs at 2.85 Å, all at 4.07 Å and none of the V3–V3 pairs at 13.17 Å (0.4 to 1.0 μB on V)", "energy_meV_per_magnetic_atom": 0}]}, "ground_state": {"method": "r²SCAN", "program": "dft", "energy_above_hull_meV_per_atom": 54}, "notes_on_the_results": {"notes": ["By their coarse meshes of k-points, the list's energies can be several meV off.", "Spins are opposed in 1/3 of the V1–V3 pairs at 2.86 Å and in 2/3 of the V1–V1 pairs at 2.92 Å. The spins form alternating (012) layers, 2.4 Å apart. The pairs that N bridges at over 140° are V–N–V at 4.09 Å (178°), all opposed.", "This is the lowest state found from 13 collinear starts. The list's distances and energies, per magnetic atom, are from rougher runs with fewer k-points, on the structure relaxed from parallel spins. With the two compared states relaxed and with the full k-points, this state lies 49 meV per magnetic atom below the state that parallel spins led to. Some spins of a parallel start turned over by themselves, so there is no relaxed parallel state to compare with. The list leaves out the state without moments, which lies at +27. The atoms that count as magnetic here are half of the V.", "In its magnetic order, a distortion strains the crystal by up to 0.5% and shifts atoms by up to 0.02 Å, which is averaged out in the structure that is given. Before that averaging, V1 has 6 N (2 at 2.05 and 4 at 2.09 Å)."]}}